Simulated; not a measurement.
{"formula": "AgBiS2", "space_group": "R-3m", "property": "lattice thermal conductivity", "of": {"temperature_K": 300}, "method": {"name": "harmonic phonons by finite displacements in r²SCAN", "program": "Our DFT code for the forces and phonopy 4.13 for the interpolation, with our own scripts for the force constants and sums", "known_error": "In our tests of r²SCAN, 11 of 136 crystals with a measured structure had an imaginary mode, and in 7 crystals whose lowest mode was at 20i to 73i cm⁻¹, VASP's lay within 9 cm⁻¹ of it."}, "notes": ["Wavevectors q are in the reciprocal axes of the conventional cell.", "The vibrations are calculated without spin–orbit coupling, which can shift them with such heavy atoms.", "The remaining notes are on the crystal's structure and ground state.", "A measured crystal that otherwise matches it is reported with a distortion to a lower symmetry, which the calculated one lacks.", "r²SCAN puts Cu's and Ag's filled d levels too high, so such a compound's gap is typically 0.6 to 1.1 eV too narrow, and can close.", "With spin–orbit coupling a gap in r²SCAN is usually too narrow, so it needn't be nearer the real one than the gap without."], "caution": "Some of these results are doubtful; see the notes after them.", "structure": {"cell": {"a": 4.027, "c": 19.01}, "sites": [["Ag", "3a", 0, 0, 0], ["Bi", "3b", 0, 0, 0.5], ["S", "6c", 0, 0, 0.2525]], "relaxed_in": "r²SCAN", "starting_structure": "a calculated one from the Materials Project"}, "values": {"conductivity_W_per_m_K": null}, "ground_state": {"method": "r²SCAN", "program": "our DFT code", "energy_above_hull_meV_per_atom": 10, "magnetic_order": "none"}, "notes_on_the_results": {"notes": ["No conductivity was calculated, since the Boltzmann equation needs every phonon to be real.", "There are imaginary modes at 2 of the 8 wavevectors that were calculated. The lowest calculated mode is 47i cm⁻¹ at q = (0, 0, 3/2). It has 99% of its kinetic energy on S, and moves the atoms mostly perpendicular to c. S moves furthest. So the crystal would distort at 0 K, unless zero-point motion prevents it. Heat can make such a structure stable, which harmonic phonons can't show.", "The remaining notes are on the crystal's structure and ground state.", "The crystal lies 10 meV per atom above another structure of this formula, one from our own calculations in space group P3_121."]}, "run_times": {"this_property": ["Our DFT code, r²SCAN single point, 7 runs (4 atoms, 864 k-points): 15 to 46 s each on 4 vCPUs (AMD EPYC), summing to 4.1 min.", "Our DFT code, r²SCAN single point, 27 runs: from 11 s (8 atoms, 432 k-points) to 43 s (16 atoms, 216 k-points) on 16 vCPUs (AMD EPYC), summing to 12 min.", "Our DFT code, r²SCAN DFPT permittivity and Born charges with their ground state (4 atoms, 196 k-points, 12×12×12 k-mesh for the density and further k-points of its own for the field's response): 92 s on 4 vCPUs (AMD EPYC).", "phonopy, phonon spectrum and thermal properties from given force constants (4 atoms): 2 s on 4 vCPUs (Intel Xeon).", "phonopy, phonon density of states from given force constants (4 atoms): 1 s on 4 vCPUs (Intel Xeon).", "Together these used 3.7 vCPU-hours."]}}